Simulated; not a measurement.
{"material": "P6₃/mmc Ru(0001) on P6₃/mcm Hf₅Si₃(0001)", "family": "joints between two conductors", "design": {"substrate": "Hf5Si3", "film": "Ru", "fit": 1}, "method": "One abrupt interface between two stoichiometric slabs in vacuum, at 0 K, with the film strained to the substrate. Indices are on the axes of each space group's standard setting. Each crystal was relaxed beforehand in r²SCAN+rVV10 in VASP. The learned potential PET-MAD ranked its faces and endings, and with D3 chose the arrangement, and but for magnetic metals and some other magnets set the film's thinning and inner displacements and each slab's far face, which DFT holds as they are. r²SCAN+rVV10 in our DFT code (PAW, 480 eV, dipole correction) relaxed up to 6 Å on each side of the interface, and the same atoms of each slab alone, for up to three pairs of endings. The values are those of the pair with the highest work of separation less the cost of its two cuts, which is the potential's less what the bare slabs gain in DFT.", "check_against_measurements": {"summary": "The works were compared with published values for 30 pairs. The 6 pairs of solid elements, whose values rest on estimated surface energies, were 0.27 J/m² off (root mean square), but the 24 of a metal on a carbide, nitride or boride, mostly measured as liquid drops and then raised by 28% (the median by which the solid metals' calculated surface energies exceed their liquids' measured surface tensions), were 1.3 J/m² too high on average, and their differences hardly beat predicting none (1.15 against 1.26 J/m²). The work functions of 41 faces, nearly all of elements, were 0.31 eV off, and 0.11 eV too low on average. Works between other compounds, and the distance, are unchecked. About a fifth of the library was added after this comparison: most of its magnets, ordered alloys and semimetals, every crystal of over 24 atoms, and those with Pr, Nd or a noble gas.", "properties": {"work of separation": {"bar": "missed, with an error in a change of 1.18 J/m², against a bar of 0.45 and 1.44 for predicting no change", "least_change_taken_as_resolved": "1.45 J/m²"}, "contact potential": {"bar": "missed, with an error in a change of 0.41 eV, against a bar of 0.30 and 0.82 for predicting no change", "least_change_taken_as_resolved": "0.45 eV"}}}, "warnings": ["Nothing tests how far the two crystals would react in time, or whether this interface could be grown. Other faces, endings or oxygen contents can give very different values."], "substrate": {"formula": "Hf5Si3", "space_group": "P6_3/mcm", "lattice_lengths_A": [7.846, 7.846, 5.456], "face": "(0001)", "cells_in_the_ending": 1, "outer_planes_before_relaxing": "Hf₃Si₃, Hf₂ at 1.4 Å, Hf₃Si₃ at 2.7 Å", "on_the_relaxed_bare_face": "each element's outermost atom lies at a depth of 0.0 Å for Si and 0.2 Å for Hf", "bare_work_function_eV": 4.22}, "film": {"formula": "Ru", "space_group": "P6_3/mmc", "lattice_lengths_A": [2.699, 2.699, 4.267], "face": "(0001)", "cells_in_the_ending": 1, "outer_planes_before_relaxing": "Ru, Ru at 2.1 Å", "note": "The lattice lengths are the unstrained crystal's, and the bare levels the strained film's.", "bare_work_function_eV": 5.24}, "fit": "9 cells of Ru(0001) on 1 of Hf₅Si₃(0001), with [2-1-10] along [11-20], in 53.3 Å² and 94 atoms; the film is strained by −3.1% and −3.1% in the plane and +1.6% along its normal", "values": {"work_of_separation_J_per_m2": 4.42, "shortest_distance_across_A": 2.38, "contact_potential_eV": 1.02}, "standard_errors": {}, "definitions": {"work_of_separation_J_per_m2": "The energy to part the interface into two relaxed slabs, with the film still strained.", "shortest_distance_across_A": "The shortest distance between an atom of the substrate and one of the film.", "contact_potential_eV": "The film's work function less the substrate's, on the bare faces that join."}, "search": ["the learned potential PET-MAD, with D3's dispersion, relaxed 32 placings of 3 pairs of endings, and has a work of separation of 4.41 J/m² for this one", "Hf₅Si₃ ends, before relaxing and in one cell of its face, in Hf₃Si₃, Hf₂ at 1.4 Å, Hf₃Si₃ at 2.7 Å", "Ru ends, before relaxing and in one cell of its face, in Ru, Ru at 2.1 Å"], "other_endings": ["in the same DFT with Hf₅Si₃ ending in Hf₂, Hf₃Si₃ at 1.4 Å, Hf₂ at 2.7 Å, which ranks 0.22 J/m² behind: contact potential +2.12 eV and work of separation 4.23 J/m², with a bare work function of 3.12 eV for Hf₅Si₃ and Ru–Hf nearest across (its joined cell's furthest atom, of Ru, moved 0.84 Å)", "in the same DFT with Hf₅Si₃ ending in Hf, Hf₃Si₃ at 1.4 Å, Hf₂ at 2.7 Å (the cut goes through a plane of Hf₂, and leaves it partly filled, with Hf), which ranks 0.82 J/m² behind: contact potential +2.04 eV and work of separation 3.71 J/m², with a bare work function of 3.20 eV for Hf₅Si₃ and Ru–Hf nearest across (its joined cell's furthest atom, of Ru, moved 0.59 Å)"], "bonding": "shortest distance across 2.38 Å (Ru–Si, the film's atom first); contacts within 1.17 times their covalent radii and 0.7 Å of both atoms' shortest: Ru–Si 16.9 per nm² at 2.38–2.78 Å, Ru–Hf 16.9 per nm² at 2.57–3.07 Å", "structure": {"cell_A": [[7.846, 0.0, 0.0], [-3.923, 6.795, 0.0], [0.0, 0.0, 38.4]], "symbols": "Hf Hf Hf Hf Hf Si Si Si Hf Hf Hf Hf Hf Si Si Si Hf Hf Hf Hf Hf Si Si Si Hf Hf Hf Hf Hf Si Si Si Hf Hf Hf Hf Hf Si Si Si Ru Ru Ru Ru Ru Ru Ru Ru Ru Ru Ru Ru Ru Ru Ru Ru Ru Ru Ru Ru Ru Ru Ru Ru Ru Ru Ru Ru Ru Ru Ru Ru Ru Ru Ru Ru Ru Ru Ru Ru Ru Ru Ru Ru Ru Ru Ru Ru Ru Ru Ru Ru Ru Ru", "substrate_atoms": 40, "positions_from_the_learned_potential_A": [[3.93, 2.27, 6.71], [-0.01, 4.54, 6.71], [-2.94, 5.1, 8.24], [5.89, 0.0, 8.24], [0.98, 1.7, 8.24], [-1.55, 2.69, 8.03], [3.11, 0.0, 8.02], [2.37, 4.1, 8.03], [-0.0, 4.53, 9.43], [3.92, 2.26, 9.43], [6.85, 1.72, 10.84], [1.99, 0.0, 10.84], [2.93, 5.07, 10.84], [-2.39, 4.14, 10.85], [0.86, 6.79, 10.85], [1.53, 2.65, 10.84], [3.92, 2.26, 12.2], [0.0, 4.53, 12.2], [-2.93, 5.08, 13.57], [5.86, 0.0, 13.57], [0.99, 1.72, 13.57], [-1.53, 2.65, 13.57], [3.06, 0.0, 13.57], [2.39, 4.14, 13.57], [0.0, 4.53, 14.96], [3.92, 2.27, 14.95], [-0.99, 1.73, 16.26], [-1.93, 6.78, 16.26], [2.92, 5.08, 16.26], [-2.37, 4.11, 16.26], [0.83, 6.79, 16.26], [1.55, 2.68, 16.26], [3.92, 2.27, 17.87], [-0.0, 4.53, 17.91], [4.86, 5.12, 18.74], [5.93, 0.03, 18.74], [0.99, 1.65, 18.74], [6.31, 2.63, 18.96], [3.04, 0.02, 18.95], [2.42, 4.15, 18.95], [-3.92, 6.79, 31.69], [2.62, 6.04, 29.6], [-3.92, 6.79, 27.43], [2.62, 6.03, 25.28], [-3.92, 6.79, 23.16], [2.68, 5.97, 21.05], [-1.3, 6.79, 31.69], [-2.61, 6.04, 29.6], [-1.3, 6.79, 27.43], [-2.61, 6.04, 25.28], [2.66, 0.01, 23.11], [-2.59, 6.13, 21.05], [1.31, 6.79, 31.69], [0.0, 6.04, 29.6], [1.31, 6.79, 27.43], [0.01, 6.04, 25.27], [5.25, 0.01, 23.08], [0.07, 6.01, 20.97], [-2.61, 4.53, 31.69], [3.93, 3.77, 29.6], [-2.61, 4.53, 27.43], [3.92, 3.78, 25.27], [5.22, 4.54, 23.08], [3.92, 3.75, 20.91], [0.0, 4.53, 31.69], [-1.3, 3.77, 29.6], [0.0, 4.53, 27.43], [-1.31, 3.78, 25.27], [0.0, 4.53, 23.12], [-1.31, 3.85, 20.97], [2.62, 4.53, 31.69], [1.31, 3.77, 29.6], [2.62, 4.53, 27.43], [1.31, 3.77, 25.27], [2.61, 4.49, 23.1], [1.25, 3.73, 20.97], [-1.3, 2.26, 31.69], [5.23, 1.51, 29.6], [-1.3, 2.26, 27.43], [5.23, 1.51, 25.27], [6.51, 2.3, 23.11], [5.21, 1.53, 20.92], [1.31, 2.26, 31.69], [0.0, 1.51, 29.6], [1.31, 2.26, 27.43], [-0.01, 1.52, 25.28], [1.31, 2.25, 23.08], [-0.09, 1.49, 21.04], [3.93, 2.26, 31.69], [2.62, 1.51, 29.6], [3.93, 2.26, 27.43], [2.62, 1.51, 25.27], [3.92, 2.27, 23.15], [2.64, 1.52, 20.92]], "relaxed_positions_A": [[3.93, 2.27, 6.71], [-0.01, 4.54, 6.71], [-2.94, 5.1, 8.24], [5.89, 0.0, 8.24], [0.98, 1.7, 8.24], [-1.55, 2.69, 8.03], [3.11, 0.0, 8.02], [2.37, 4.1, 8.03], [-0.0, 4.53, 9.43], [3.92, 2.26, 9.43], [6.85, 1.72, 10.84], [1.99, 0.0, 10.84], [2.93, 5.07, 10.84], [-2.39, 4.14, 10.85], [0.86, 6.79, 10.85], [1.53, 2.65, 10.84], [3.92, 2.26, 12.2], [0.0, 4.53, 12.2], [-2.93, 5.08, 13.57], [5.86, 0.0, 13.57], [0.99, 1.72, 13.57], [-1.53, 2.65, 13.57], [3.06, 0.0, 13.57], [2.39, 4.14, 13.57], [0.0, 4.53, 14.98], [3.92, 2.26, 14.97], [-0.98, 1.72, 16.29], [-1.94, 6.79, 16.29], [2.93, 5.08, 16.29], [-2.37, 4.11, 16.27], [0.82, 6.79, 16.27], [1.55, 2.69, 16.27], [3.92, 2.26, 17.92], [0.0, 4.53, 17.95], [4.87, 5.09, 18.77], [5.89, 0.03, 18.77], [1.0, 1.68, 18.77], [6.33, 2.6, 18.99], [3.01, 0.01, 19.0], [2.43, 4.18, 18.99], [-3.92, 6.8, 31.77], [2.61, 6.04, 29.68], [-3.92, 6.8, 27.51], [2.61, 6.03, 25.33], [-3.92, 6.8, 23.21], [2.68, 5.98, 21.09], [-1.31, 6.8, 31.77], [-2.62, 6.04, 29.68], [-1.31, 6.8, 27.51], [-2.61, 6.04, 25.33], [2.64, 0.01, 23.17], [-2.6, 6.12, 21.09], [1.31, 6.8, 31.77], [-0.0, 6.04, 29.68], [1.31, 6.8, 27.51], [0.0, 6.04, 25.33], [5.24, 0.0, 23.16], [0.06, 6.01, 21.02], [-2.62, 4.53, 31.77], [3.92, 3.78, 29.68], [-2.62, 4.53, 27.51], [3.92, 3.78, 25.33], [5.22, 4.53, 23.16], [3.91, 3.75, 20.98], [0.0, 4.53, 31.77], [-1.31, 3.78, 29.68], [-0.0, 4.53, 27.51], [-1.31, 3.78, 25.33], [0.0, 4.53, 23.16], [-1.31, 3.83, 21.02], [2.62, 4.53, 31.77], [1.31, 3.78, 29.68], [2.61, 4.53, 27.51], [1.3, 3.78, 25.33], [2.61, 4.5, 23.17], [1.26, 3.74, 21.02], [-1.31, 2.27, 31.77], [5.23, 1.51, 29.68], [-1.31, 2.27, 27.51], [5.23, 1.51, 25.33], [6.52, 2.29, 23.17], [5.21, 1.53, 20.98], [1.31, 2.27, 31.77], [-0.0, 1.51, 29.68], [1.31, 2.27, 27.51], [-0.01, 1.52, 25.33], [1.31, 2.26, 23.16], [-0.08, 1.48, 21.09], [3.92, 2.27, 31.77], [2.61, 1.51, 29.68], [3.92, 2.27, 27.51], [2.61, 1.51, 25.33], [3.92, 2.27, 23.21], [2.64, 1.52, 20.97]], "largest_force_eV_per_A": 0.019}, "run_times": ["structure search with the learned potential PET-MAD and D3 (94 atoms): 322 s on 16 vCPUs (AMD EPYC).", "r²SCAN+rVV10 relaxation of a slab in our DFT code, 7 runs (40 to 94 atoms): 100 to 478 s each on 16 vCPUs (AMD EPYC, Intel Xeon).", "r²SCAN+rVV10 single point of a slab in our DFT code, 7 runs (40 to 94 atoms): 91 to 432 s each on 16 vCPUs (AMD EPYC, Intel Xeon)."]}